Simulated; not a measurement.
{"formula": "Ti2O2F3", "space_group": "Cc", "property": "band gap and magnetic moments under pressure", "method": {"name": "r²SCAN+U (U = 1.4 eV on Ti), from cells of slightly less and more volume with the shape and atoms relaxed, at 0 K", "program": "dft", "known_error": "In our tests of r²SCAN on nine mostly stiff crystals without moments, the gap's dE/d ln V was on average 1.0 eV from the measured one and its dE/dP 7 meV per GPa, though a soft crystal's error per GPa can be many times that, and those tests say nothing of a magnet's slopes."}, "notes": ["The remaining notes are on the crystal's structure and ground state.", "In our tests on five chlorides and bromides, the gap in r²SCAN with a U was up to 1.5 eV too narrow. We have tested no fluoride, whose gap may be several eV too narrow.", "r²SCAN+U can choose the wrong magnetic order, or give one to a crystal that really has none.", "A U can give moments to a compound with one d electron that really has none, as it does the metal SrVO₃, and VO₂, whose ions really pair.", "With a U, an order of the d orbitals can distort a crystal far more than it really does."], "caution": "The crystal's structure or ground state is in some doubt; see the notes after the results.", "values": {"gap_slope_with_pressure_meV_per_GPa": -17.1, "gap_slope_with_log_volume_eV": 1.78, "least_direct_gap_slope_with_log_volume_eV": 1.92, "log_moment_slope_with_log_volume": 0.07, "hydrostatic_bulk_modulus_GPa": 104}, "structure": {"cell": {"a": 12.618, "b": 4.791, "c": 5.479, "beta": 103.46}, "sites": [["Ti", "4a", 0, 0.2353, 0], ["Ti", "4a", 0.1934, 0.2601, 0.4136], ["O", "4a", 0.0426, 0.0611, 0.3215], ["O", "4a", 0.1334, 0.4304, 0.0664], ["F", "4a", 0.2403, 0.0659, 0.7466], ["F", "4a", 0.3487, 0.3889, 0.4541], ["F", "4a", 0.447, 0.0558, 0.188]], "relaxed_in": "r²SCAN+U (U = 1.4 eV on Ti)", "starting_structure": "a guess, made by putting other elements into another crystal's structure, and relaxing or resizing it with learned potentials"}, "ground_state": {"method": "r²SCAN+U", "program": "dft", "energy_above_hull_meV_per_atom": 15, "band_gap_eV": 0.66, "magnetic_order": "ferromagnetic", "kind_of_order_is_decided_in_this_method": false}, "notes_on_the_results": {"notes": ["With 2% less and more volume (steps of 0.02 in ln V), and the shape and atoms relaxed, in the same magnetic order, the pressure changes by +2.17 and −2.01 GPa, which is a bulk modulus of 104 GPa. Each 1% of volume changes a by 0.24%, b by 0.35% and c by 0.31%, and the angles too.", "The r²SCAN+U gap changes by −34 meV when squeezed and by +37 meV when stretched, so dE/d ln V is 1.78 eV and dE/dP is −17.1 meV per GPa.", "The least direct gap changes by −36 meV when squeezed and by +41 meV when stretched, so its dE/d ln V is 1.92 eV and its dE/dP is −18.4 meV per GPa.", "The integral of the spin density's size, which is 0.16 μB per atom, changes by −0.13% when squeezed and by +0.14% when stretched, so d ln m/d ln V is 0.07. The net moment doesn't change.", "The remaining notes are on the crystal's structure and ground state.", "The crystal's relaxation began in space group P-1 with 14 atoms in the primitive cell, and didn't keep that symmetry.", "The magnetic order is undecided, since the lowest states are too close to rank with confidence."]}, "run_times": {"this_property": ["r²SCAN+U relaxation in a fixed cell, 7 runs (14 atoms, 240 k-points, spin-polarised): from 42 s (2 steps) to 2.6 min (8 steps) on 16 vCPUs (Intel Xeon), summing to 12 min.", "r²SCAN+U single point with band energies, 3 runs (14 atoms, 240 k-points, bands at 66 k-points, spin-polarised): 45 to 50 s each on 16 vCPUs (Intel Xeon), summing to 2.4 min.", "Together these used 3.7 vCPU-hours."]}}